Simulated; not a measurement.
{"material": "A free film of α (corundum, R-3c) Al2O3 with (10-10) faces, 12 layers of cations thick, at its crystal's own lattice, with 3 × (NH3 taken up) on each face of the cell", "series": ["A free film of α (corundum, R-3c) Al2O3 with (10-10) faces, 12 layers of cations thick, at its crystal's own lattice, with both faces ended alike. What changes is the ending.", "A free film of α (corundum, R-3c) Al2O3 with (10-10) faces, 12 layers of cations thick, at its crystal's own lattice, with n × (NH3 taken up) on each face of the cell. What changes is the number n."], "method": "Plane-wave PAW DFT in VASP 6.6.1, with static nuclei and a 600 eV cutoff, on a neutral periodic film of Al48O72H18N6 with 14 Å of vacuum and a dipole correction. It was cut from the crystal's r²SCAN+rVV10 structure (indexed on a cell of 4.750, 4.750 and 12.963 Å at 90.0°, 90.0° and 120.0°), with a face of 4.750 × 12.963 Å at 90.0°. Energies are on a 2×1 k-mesh that is shifted off Γ. There is no vibrational energy, substrate or electrode. The learned potential PET-MAD, with an electrostatic term of ours, relaxed 2120 arrangements of a face on 3 cuts of the crystal, with the inside held, and then 96 whole films. It also relaxed 4 starts made from the forms that like films take at another thickness or strain, in a smaller cell or in a like compound, or with one of its own faces on both sides. With steps from PET-MAD, r²SCAN+rVV10 relaxed 7 structures, and this is the lowest that keeps the phase. The others ended +0.06, +0.69, +0.84, +0.89, +0.89 and +1.00 eV from it. No larger cell was searched, and no other phase unless this film or a like one fell into it. Every atom was free, with no symmetry. The other functionals' values are single points on that structure and on its crystal's. By our own marks, a film keeps its phase if at most a twentieth of its middle layers' bonds break, as few are new, and as vectors they lie within 0.35 Å of the crystal's on average. A bond that moves by over 1.2 Å counts as broken.", "known_errors": ["r²SCAN+rVV10's adsorption energies of water, with no vibrations, against 10 heats measured on oxides' powders: 39% off on average (our mark is 25%), and 10 are too large in size; the changes between them are 59% off (mark 50%), and 26 of 33 go the right way. This missed our marks.", "r²SCAN+rVV10's adsorption energies of water and ammonia, with no vibrations, against 6 from thermal desorption off single faces of TiO2 and MgO: 24% off on average (our mark is 25%), and 5 are too large in size; the changes between them are 40% off (mark 50%), and 6 of 6 go the right way. This met our marks.", "r²SCAN+rVV10's surface energies with water, against 7 measured on powders: 62% off on average (our mark is 25%), and 0 are too large in size; the changes between them are 92% off (mark 50%), and 13 of 17 go the right way. This missed our marks.", "The crystals' ionisation energies in HSE06, one-shot or self-consistent, against 9 from photoemission on oxides and GaN: 7% off on average (our mark is 10%), and 3 are too large in size; the changes between them are 71% off (mark 50%), and 24 of 27 go the right way. This missed our marks.", "A search with twice the effort, from another seed, found a lower form, by over 0.02 J/m², in 3 of 34 films with an ending or moved ions that keep their phase. The largest gain was 0.09 J/m², or 8% of their mean surface energy.", "The records give the forms so found, but a film with no such start may have missed as much.", "With hydrogen on the faces, the levels depend on which of several nearly tied arrangements is lowest. In 33 of our first 94 watered films with several forms, those within 0.1 eV of each other differed by over 0.5 eV in the vacuum's step, and by up to 1.9 eV, or 30% of an ionisation energy.", "In PBEsol, Quantum ESPRESSO's energies for each area differ from VASP's by 1.1% on average, in 82 of our bare films.", "On average over the 27 of our bare Al2O3 films that had both, one-shot HSE06 differs from self-consistent HSE06 by 0.2% in the energy for each area, +0.06 eV (+0.8%) in the ionisation energy and -0.01 eV (-0.2%) in the gap."], "doubts": ["It was cut through a plane of cations, which left at least one face grooved or stepped, with its outer plane only partly filled. Its layers here are equal groups of cations in order of their heights as cut, and one may span two planes."], "thickness_at_the_crystal's_density_nm": 1.65, "r²SCAN+rVV10_phase": "Of the 152 bonds that its middle has as cut, it has broken 0, and it has made 0 new. As vectors they lie 0.02 Å from the crystal's. The coordination there is 5.8. So it keeps its phase.", "energies": {"about": "The film's energy over that of its crystal and the gases, for the area of its two faces, so it's their mean. The cell takes up 6 NH3, as free molecules at 0 K.", "surface_energy_J_per_m2": {"r²SCAN+rVV10": 1.22, "r²SCAN": 1.118, "PBEsol": 1.018, "LDA": 0.916, "spread_as_percent_of_the_main_value": 25}, "the_compound's_usual_phase": "α (corundum, R-3c)", "the_film's_energy_over_that_phase's_crystal_and_the_gases_meV_per_cation": {"r²SCAN+rVV10": 195.3, "r²SCAN": 179.0, "PBEsol": 162.9, "LDA": 146.7}, "coverage": "4.87 × (NH3 taken up) per nm²", "energy_of_the_change_from_the_bare_film_eV": {"for": "each (NH3 taken up)", "r²SCAN+rVV10": -1.844, "r²SCAN": -1.642, "PBEsol": -1.637, "LDA": -2.153, "methods_agree_on_the_sign": "yes"}}, "r²SCAN+rVV10_stress": {"about": "The film's stress beyond its crystal's, as the mean of its two faces. It's positive where a face would shrink, and x is along the cell's first axis."}, "r²SCAN+rVV10_structure": {"about": "Coordinations are Hoppe's effective ones, with their weighted bond lengths. An anion's charge is Bader's, with its hydrogens'. A face's anions are those down to 1.2 Å under its outer layer of cations.", "space_group_within_0.05_A": "P1", "its_cut_leaves_two_like_faces": true, "the_crystal": {"coordination": 5.8, "bond_A": 1.899, "bader_charge_e": 2.52, "anions": ["6 O on 4 cations at 1.91 Å, -1.68 e"]}, "layers_of_cations_from_the_top": {"coordination": [4.8, 5.7, 5.9, 5.8, 5.8, 5.8, 5.8, 5.8, 5.8, 5.9, 5.4, 4.6], "bond_A": [1.851, 1.893, 1.897, 1.899, 1.901, 1.898, 1.899, 1.901, 1.895, 1.897, 1.881, 1.831], "bader_charge_e": [2.48, 2.51, 2.52, 2.52, 2.52, 2.52, 2.52, 2.52, 2.52, 2.52, 2.51, 2.48]}, "each_face's_anions_and_any_foreign_ones_inside": {"top": ["1 NH2 on 2 cations at 1.99 Å, -0.80 e", "2 NH3 on 1 cation at 2.00 Å, -0.01 e", "2 O on 4 cations at 1.88 Å, -1.68 e", "1 OH on 2 cations at 1.90 Å, -0.86 e"], "bottom": ["1 NH2 on 2 cations at 1.99 Å, -0.80 e", "2 NH3 on 1 cation at 1.98 Å, +0.01 e", "1 O on 2 cations at 1.76 Å, -1.61 e", "5 O on 3 cations at 1.83 Å, -1.65 e", "2 O on 4 cations at 1.89 Å, -1.69 e", "1 OH on 1 cation at 1.74 Å, -0.85 e"]}, "cell_A": [[4.75, 0.0, 0.0], [0.0, 12.963, 0.0], [0.0, 0.0, 32.7]], "fractional_positions": {"H": "0.8917 0.8733 0.7852; 0.8496 0.6332 0.7819; 0.1648 0.1351 0.7816; 0.8877 0.5117 0.7669; 0.1411 0.0139 0.7648; 0.7130 0.9709 0.7640; 0.6198 0.5801 0.7484; 0.3923 0.0877 0.7458; 0.2901 0.4742 0.7445; 0.6400 0.2702 0.2480; 0.1601 0.8181 0.2427; 0.7081 0.8604 0.2382; 0.3344 0.7108 0.2358; 0.9472 0.3270 0.2356; 0.8535 0.5337 0.2185; 0.0076 0.7192 0.2173; 0.8674 0.2111 0.2165; 0.8910 0.9537 0.2148", "N": "0.7697 0.8956 0.7614; 0.8260 0.5833 0.7582; 0.1876 0.0875 0.7572; 0.8479 0.2575 0.2413; 0.1378 0.7400 0.2406; 0.7698 0.9354 0.2392", "O": "0.2301 0.4052 0.7536; 0.1627 0.7517 0.7489; 0.8331 0.2555 0.7482; 0.3200 0.9165 0.7126; 0.6870 0.4189 0.7109; 0.7001 0.7450 0.7087; 0.2995 0.2471 0.7085; 0.3459 0.5816 0.7056; 0.6519 0.0846 0.7053; 0.1570 0.7494 0.6707; 0.8445 0.2501 0.6701; 0.1860 0.0840 0.6682; 0.8143 0.5842 0.6676; 0.8344 0.9151 0.6656; 0.1673 0.4152 0.6645; 0.6487 0.0825 0.6283; 0.3527 0.5829 0.6282; 0.3015 0.9172 0.6267; 0.7002 0.4175 0.6258; 0.6545 0.7499 0.6222; 0.3475 0.2497 0.6220; 0.8457 0.9168 0.5877; 0.1567 0.4169 0.5871; 0.1953 0.7505 0.5837; 0.8068 0.2504 0.5835; 0.1511 0.0833 0.5804; 0.8510 0.5836 0.5802; 0.6552 0.7503 0.5453; 0.3473 0.2501 0.5452; 0.6937 0.0834 0.5416; 0.3087 0.5837 0.5414; 0.3471 0.9169 0.5386; 0.6551 0.4170 0.5383; 0.1538 0.0834 0.5033; 0.8485 0.5836 0.5030; 0.8071 0.9168 0.5000; 0.1954 0.4170 0.4998; 0.1549 0.7503 0.4965; 0.8477 0.2503 0.4965; 0.3481 0.9169 0.4613; 0.6546 0.4169 0.4611; 0.3076 0.2501 0.4583; 0.6950 0.7503 0.4580; 0.6547 0.0834 0.4545; 0.3482 0.5836 0.4541; 0.1539 0.7506 0.4196; 0.8495 0.2502 0.4195; 0.1952 0.0831 0.4162; 0.8071 0.5835 0.4156; 0.1540 0.4171 0.4126; 0.8474 0.9172 0.4124; 0.6552 0.0843 0.3775; 0.3461 0.5837 0.3770; 0.3052 0.9166 0.3734; 0.6961 0.4171 0.3730; 0.3509 0.2508 0.3720; 0.6567 0.7496 0.3712; 0.1588 0.4165 0.3358; 0.8381 0.9177 0.3343; 0.1964 0.7518 0.3335; 0.8130 0.2518 0.3313; 0.1566 0.0831 0.3292; 0.8429 0.5818 0.3267; 0.3468 0.2490 0.2956; 0.6592 0.7459 0.2945; 0.7010 0.0880 0.2912; 0.2856 0.5887 0.2908; 0.3206 0.9150 0.2869; 0.6493 0.4240 0.2865; 0.1626 0.0803 0.2511; 0.1320 0.4485 0.2433; 0.6870 0.5754 0.2244", "Al": "0.4750 0.8164 0.7403; 0.5232 0.3219 0.7389; 0.9793 0.1496 0.7102; 0.0186 0.6481 0.7101; 0.9922 0.8482 0.7089; 0.0081 0.3484 0.7081; 0.4918 0.9841 0.6706; 0.5102 0.4841 0.6691; 0.5015 0.6806 0.6662; 0.4996 0.1807 0.6662; 0.9962 0.0188 0.6262; 0.0056 0.5185 0.6257; 0.0004 0.8149 0.6256; 0.0020 0.3149 0.6250; 0.4980 0.8530 0.5844; 0.5038 0.3526 0.5839; 0.4986 0.1480 0.5832; 0.5038 0.6485 0.5830; 0.9999 0.9817 0.5421; 0.0022 0.6855 0.5417; 0.0022 0.4818 0.5417; 0.0004 0.1853 0.5417; 0.5014 0.8151 0.5001; 0.5012 0.3150 0.5000; 0.5004 0.0186 0.4997; 0.5018 0.5187 0.4995; 0.0012 0.8522 0.4581; 0.0015 0.1482 0.4580; 0.0016 0.3518 0.4579; 0.0013 0.6485 0.4578; 0.5025 0.1854 0.4165; 0.5005 0.6857 0.4161; 0.4992 0.9814 0.4154; 0.5022 0.4806 0.4154; 0.9989 0.8173 0.3748; 0.0014 0.5173 0.3746; 0.0016 0.0199 0.3741; 0.0026 0.3136 0.3739; 0.4994 0.1537 0.3331; 0.5024 0.6506 0.3324; 0.4984 0.8494 0.3292; 0.5026 0.3490 0.3289; 0.9987 0.6908 0.2945; 0.9918 0.4750 0.2931; 0.9942 0.9864 0.2908; 0.0191 0.1866 0.2885; 0.4771 0.0170 0.2593; 0.4527 0.5047 0.2541"}}, "notes_on_the_results": {"doubts": ["The bare film that its change counts from lies on another cut of the crystal, so that change includes rearranging the film from one cut to the other."]}, "run_times": ["a crystal's r²SCAN+rVV10 relaxation in VASP, with steps from PET-MAD (10 atoms): 409 s on 8 vCPUs (AMD EPYC).", "a search of the faces with the learned potential PET-MAD, 10 runs (120 to 144 atoms): 308 to 1,342 s each on 16 vCPUs (AMD EPYC, Intel Xeon).", "a film's r²SCAN+rVV10 relaxation in VASP, with steps from PET-MAD, 13 runs (120 to 144 atoms): 899 to 1,656 s each on 32 vCPUs (AMD EPYC, Intel Xeon).", "relaxations with the learned potential PET-MAD, 8 runs (120 to 144 atoms): 37 to 70 s each on 8 vCPUs (AMD EPYC, Intel Xeon).", "a film's single points in VASP, in r²SCAN+rVV10, r²SCAN, PBEsol and the LDA, with Bader's charges by critic2, 2 runs (120 to 144 atoms): 1,621 to 1,991 s each on 32 vCPUs (AMD EPYC).", "a crystal's single points in VASP, in r²SCAN+rVV10, r²SCAN, PBEsol and the LDA, with Bader's charges by critic2, 2 runs (10 atoms): 185 to 321 s each on 8 vCPUs (AMD EPYC).", "a molecule's r²SCAN+rVV10 relaxation in VASP, and its single points in the other functionals (4 atoms): 344 s on 16 vCPUs (Intel Xeon).", "a crystal's one-shot HSE06 single point in VASP, after one in r²SCAN+rVV10 (10 atoms): 212 s on 8 vCPUs (AMD EPYC).", "a crystal's one-shot HSE06 single point in VASP, after one in r²SCAN+rVV10 (10 atoms): 375 s on 16 vCPUs (AMD EPYC)."]}